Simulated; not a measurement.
{"material": "CuSn with Au on 4 of 10 Cu sites", "family": "alloyed compounds of solder joints and wire bonds", "design": {"compound": "CuSn", "pad_additive": "Au", "pad_percent": 40, "solder_additive": "none", "solder_percent": 50}, "formula": "Cu3Au2Sn5", "started_from": "a structure of the plain compound from a list of calculated crystals, which a learned potential may have relaxed", "space_group_of_that_start": "P6_3/mmc", "method": "r²SCAN, at 0 K, with the cell and atoms relaxed and without spin–orbit coupling", "check_against_measurements": {"summary": "For plain compounds the change of volume passed its check against diffraction, where differences between two missed by 1.6 percentage points (root mean square, 106 crystals), or 2.1 for those of Fe and Co (19). So did an additive's effect on it in alloys without Fe or Co, missing by 0.8 in 10 series. The heat was compared with calorimetry on 52 crystals, and on 11 additions, whose effects it missed by 3.7 kJ for each mole of atoms, against a bar of 2.5, and the energy above rivals is unchecked.", "properties": {"change of volume": {"bar": "missed, with an error in an additive's effect of 1.01 percentage points in alloys with Fe or Co, the only ones that missed, against a bar of 1 and 1.7 for predicting no change", "least_change_taken_as_resolved": "2.2 percentage points"}, "heat of reaction": {"bar": "missed, with an error in a change of 11 kJ for each mole of atoms, against a bar of 8 and 27 for predicting no change", "least_change_taken_as_resolved": "11.1 kJ/mol of atoms"}}}, "warnings": "The compound is in the lowest of the ordered structures that were tried, which isn't always the one that is known, and it may form only when hot or under pressure. Most measured compounds of Cu, Ni, Fe and Co give out more heat than is calculated, so a positive heat needn't mean that one doesn't form. The rivals are the elements and a list of binary compounds, calculated in the same way, with no solid solutions or ternary compounds. Phonons aren't tested.", "volume_change_on_forming_from_the_solid_elements_percent": -2.15, "heat_of_formation_kJ_per_mole_of_atoms": -11.57, "energy_above_its_rivals_kJ_per_mole_of_atoms": -0.65, "rivals_lowest_mixture_by_shares_of_the_atoms": {"Cu": 0.2, "AuSn2": 0.6, "CuSn": 0.2}, "largest_move_of_an_atom_on_relaxing_angstrom": 0.15, "largest_strain_of_the_cells_shape_percent": 1.1, "passes_the_test_of_stability": true, "test_of_stability": "On relaxing, no atom moves by over 0.6 Å and the cell's shape strains by at most 12%. The crystal also lies at most 5 kJ for each mole of atoms above its rivals, or, if the compound without additives already lies above its own rivals, at most 5 kJ more than that.", "volume_cubic_angstrom_per_atom": 20.276, "density_g_per_cm3": 9.649, "structure_before_relaxing": {"cell_angstrom": [[6.7056, 0.0, 0.0], [-0.0, 7.3804, 0.0], [-0.0635, -3.6902, 8.2254]], "symbols": ["Au", "Cu", "Sn", "Sn", "Au", "Cu", "Sn", "Sn", "Au", "Cu", "Sn", "Sn", "Au", "Cu", "Sn", "Sn", "Cu", "Cu", "Sn", "Sn"], "fractional_positions": [[0.9, 0.3, 0.6], [0.2, 0.4, 0.8], [0.25, 0.41667, 0.5], [0.55, 0.18333, 0.7], [0.1, 0.7, 0.4], [0.4, 0.8, 0.6], [0.45, 0.81667, 0.3], [0.75, 0.58333, 0.5], [0.7, 0.9, 0.8], [0.0, 0.0, 0.0], [0.05, 0.01667, 0.7], [0.35, 0.78333, 0.9], [0.3, 0.1, 0.2], [0.6, 0.2, 0.4], [0.65, 0.21667, 0.1], [0.95, 0.98333, 0.3], [0.5, 0.5, 0.0], [0.8, 0.6, 0.2], [0.85, 0.61667, 0.9], [0.15, 0.38333, 0.1]]}, "structure_after_relaxing": {"cell_angstrom": [[6.7265, 0.0071, 0.0501], [0.0077, 7.3286, 0.0001], [-0.0056, -3.6641, 8.2261]], "symbols": ["Au", "Cu", "Sn", "Sn", "Au", "Cu", "Sn", "Sn", "Au", "Cu", "Sn", "Sn", "Au", "Cu", "Sn", "Sn", "Cu", "Cu", "Sn", "Sn"], "fractional_positions": [[0.90266, 0.29922, 0.60057], [0.20635, 0.405, 0.8068], [0.26451, 0.42282, 0.51195], [0.53861, 0.18819, 0.70122], [0.09734, 0.70078, 0.39943], [0.40148, 0.80283, 0.59841], [0.46139, 0.81181, 0.29878], [0.73549, 0.57718, 0.48805], [0.70134, 0.89855, 0.79891], [0.0, -0.0, -0.0], [0.06776, 0.02175, 0.71117], [0.34214, 0.77324, 0.89503], [0.29866, 0.10145, 0.20109], [0.59852, 0.19717, 0.40159], [0.65786, 0.22676, 0.10497], [0.93224, 0.97825, 0.28883], [0.5, 0.5, -0.0], [0.79365, 0.595, 0.1932], [0.85216, 0.61682, 0.90935], [0.14784, 0.38318, 0.09065]]}, "additives_sites": "One ordered arrangement, the lowest that the learned potential PET-MAD found on relaxing candidates. It also gave the starting volume.", "unused_percentage": "Where the design's additive is \"none\", nothing is added, and the percentage beside it has no effect.", "run_times": ["search of arrangements with the learned potential PET-MAD (20 atoms): 56 s on 16 vCPUs (AMD EPYC).", "r²SCAN relaxation of the cell, 2 runs (20 atoms): 467 to 749 s each on 16 vCPUs (AMD EPYC, Intel Xeon).", "r²SCAN bands in the DFT code (20 atoms): 81 s on 16 vCPUs (AMD EPYC)."]}